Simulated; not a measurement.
{"formula": "BaAl4S7", "space_group": "Pmn2_1", "property": "Seebeck coefficient against doping and temperature", "of": {"carriers": "holes"}, "method": {"name": "Boltzmann equation at a constant relaxation time, on HSE06's bands with spin–orbit coupling, as our own script fitted them to its levels and r²SCAN's", "program": "The DFT code and BoltzTraP2 26.3.1", "known_error": "In our only tests with gaps over 1 eV in r²SCAN, on three oxides and TiCoSb, whose gaps reach 2.2 eV, it fell short of all 14 measured coefficients, typically by a third. Our checks add no k-points between the lines that a note describes, so a value can occasionally be off by several times what they show, above all where many bands cross near an edge, as in a supercell."}, "notes": ["Each mass is that of one parabolic band with as many holes and the same conductivity or Seebeck coefficient.", "The values without an axis are for grains of all orientations side by side.", "While one sign of carrier conducts, the coefficient depends on how the relaxation time changes with energy, and not on its length. The second set of values has scattering in proportion to the density of states, which in doped crystals missed measurements by more, nearly always falling short, and sometimes had the wrong sign.", "The highest power factor is sought among the dopings of 10¹⁷ to 10²¹ per cm³ that give the coefficient the carriers' own sign, and leave the Fermi level within 0.5 eV of the gap.", "Doping only moves the Fermi level in the static crystal's bands, which is crude at 10²¹ per cm³. Phonon drag and polarons are left out, and whether the crystal can be so doped or so heated isn't calculated.", "The remaining notes are on the crystal's structure and ground state.", "The gap in r²SCAN is typically 20 to 30% too narrow, by our tests."], "values": {"net_doping_per_cm3": [1e+18, 1e+19, 1e+20, 1e+21], "seebeck_coefficient_microvolt_per_K": {"300 K": [613, 414, 218, 47], "600 K": [678, 480, 282, 98], "900 K": [724, 526, 328, 139]}, "seebeck_coefficient_with_scattering_by_density_of_states_microvolt_per_K": {"300 K": [587, 389, 195, 9], "600 K": [645, 446, 248, 49], "900 K": [684, 485, 287, 89]}, "seebeck_coefficient_by_axis_microvolt_per_K": {"a": {"300 K": [586, 388, 194, 60], "600 K": [703, 506, 313, 180], "900 K": [808, 610, 415, 248]}, "b": {"300 K": [614, 416, 219, 57], "600 K": [682, 484, 287, 100], "900 K": [720, 522, 324, 129]}, "c": {"300 K": [616, 417, 219, 36], "600 K": [671, 473, 275, 83], "900 K": [712, 513, 315, 123]}}, "conductivity_over_relaxation_time_1e18_per_ohm_m_s": {"300 K": [0.014, 0.14, 1.4, 9.7], "600 K": [0.011, 0.1, 1.0, 7.5], "900 K": [0.0075, 0.075, 0.73, 5.7]}, "conductivity_over_relaxation_time_by_axis_1e18_per_ohm_m_s": {"a": {"300 K": [0.003, 0.03, 0.27, 1.6], "600 K": [0.0021, 0.021, 0.2, 1.7], "900 K": [0.0019, 0.019, 0.19, 1.9]}, "b": {"300 K": [0.018, 0.18, 1.8, 13], "600 K": [0.014, 0.14, 1.4, 10], "900 K": [0.01, 0.099, 0.97, 7.6]}, "c": {"300 K": [0.021, 0.21, 2.1, 14], "600 K": [0.016, 0.15, 1.5, 10], "900 K": [0.011, 0.11, 1.0, 7.6]}}, "fermi_level_below_the_valence_band_top_eV": {"300 K": [-0.12, -0.06, 0.0, 0.12], "600 K": [-0.31, -0.19, -0.06, 0.09], "900 K": [-0.51, -0.33, -0.15, 0.05]}, "conductivity_mass_in_electron_masses": {"300 K": [2.0, 2.0, 2.0, 2.9], "600 K": [2.7, 2.7, 2.8, 3.8], "900 K": [3.8, 3.8, 3.9, 4.9]}, "seebeck_mass_in_electron_masses": {"300 K": [2.5, 2.5, 2.4, 1.6], "600 K": [2.1, 2.1, 2.1, 1.8], "900 K": [2.0, 2.0, 2.0, 1.8]}, "highest_power_factor_over_relaxation_time_1e10_W_per_m_K2_s": {"300 K": 6.9, "600 K": 10, "900 K": 12}, "doping_at_that_power_factor_per_cm3": {"300 K": 2e+20, "600 K": 3e+20, "900 K": 5e+20}, "seebeck_coefficient_at_that_power_factor_microvolt_per_K": {"300 K": 176, "600 K": 183, "900 K": 187}, "gap_of_these_bands_eV": 4.15}, "structure": {"cell": {"a": 14.908, "b": 6.253, "c": 5.924}, "sites": [["Ba", "2a", 0, 0.1566, 0], ["Al", "4b", 0.1194, 0.6711, 0.4009], ["Al", "4b", 0.2479, 0.1848, 0.4179], ["S", "2a", 0, 0.856, 0.5152], ["S", "4b", 0.1168, 0.3283, 0.5058], ["S", "4b", 0.1193, 0.6939, 0.0232], ["S", "4b", 0.2511, 0.1672, 0.0286]], "relaxed_in": "r²SCAN", "starting_structure": "a measured one from the Crystallography Open Database"}, "ground_state": {"method": "r²SCAN", "program": "dft", "energy_above_hull_meV_per_atom": 0, "magnetic_order": "none"}, "notes_on_the_results": {"notes": ["The bands are r²SCAN's, corrected by a fit to HSE06's own levels at 35 k-points. Near the edges the fit misses a point that is left out of it by about 6 meV, on average.", "The bands have a gap of 4.15 eV, against a gap of 3.58 eV in r²SCAN with spin–orbit coupling.", "The sums count the calculated bands' states within 1.2 eV of the band edges, with BoltzTraP2's limit on the Fermi function's argument (fd._FD_XMAX) set to 60. For the second set, our script finds the mean squared velocity at each energy in bins of 0.005 meV, on up to eight randomly shifted k-meshes.", "BoltzTraP2 interpolated the bands from 846 k-points that symmetry leaves distinct, and misses further points near the edges by about 1 meV. The crystal's lattice planes lie up to 14.9 Å apart, so each k-point near a band edge was put on a line of 16 across the zone, at right angles to those planes. As a check, the sums were repeated with lines of half as many, and with a Fourier series that is smoother from one line to the next, each time with other random shifts. That changes the given tables of Seebeck coefficients and conductivities by 2% or less, with a coefficient's size taken as at least 86 μV/K and at most 500."]}, "run_times": {"this_property": ["r²SCAN+SOC single point with band energies, 12 runs (24 atoms, 18 k-points): from 27 s (bands at 5 k-points) to 6.0 min (bands at 96 k-points) on 16 vCPUs, summing to 31 min.", "Gaussian-process model of a hybrid's correction to the bands, 3 runs: 1 to 2 s each on 4 vCPUs (Intel Xeon), summing to 5 s.", "HSE06+SOC single point with band energies, 2 runs (24 atoms, 8 k-points, light settings): 5.2 min (bands at 12 k-points) and 8.6 min (bands at 18 k-points) on 32 vCPUs (AMD EPYC).", "BoltzTraP2, band interpolation and Boltzmann transport, 3 runs (24 atoms, 40 bands): from 19 s (444 irreducible k-points) to 44 s (846 irreducible k-points) on 4 vCPUs (AMD EPYC), summing to 1.7 min.", "Together these used 16 vCPU-hours."]}}